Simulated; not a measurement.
{"formula": "YbFe4Al8", "space_group": "I4/mmm", "property": "a calculation that gave no result", "of": {"calculation": "harmonic phonons", "settings": {"functional": "r2SCAN", "listed": true, "wide": true}}, "method": {"name": "harmonic phonons, for the crystal as relaxed in r²SCAN", "program": "dft"}, "notes": ["The remaining notes are on the crystal's structure and ground state.", "r²SCAN binds trivalent Yb too weakly, by about 0.6 eV for each Yb atom beyond its usual error, and divalent YbCl₂ by 0.4, in our tests against measurement. It also puts Yb's filled 4f levels too high, which narrows the gap of a compound of divalent Yb or closes it.", "r²SCAN can give a metal moments that are too large, or that the real one lacks, and can choose the wrong order."], "structure": {"cell": {"a": 8.706, "c": 4.998}, "sites": [["Yb", "2a", 0, 0, 0], ["Fe", "8f", 0.25, 0.25, 0.25], ["Al", "8i", 0.3394, 0, 0], ["Al", "8j", 0.277, 0.5, 0]], "relaxed_in": "r²SCAN", "starting_structure": "a calculated one from the Materials Project"}, "ground_state": {"method": "r²SCAN", "program": "dft", "energy_above_hull_meV_per_atom": 0, "magnetic_order": "ferromagnetic"}, "notes_on_the_results": {"notes": ["It was stopped before it finished.", "The remaining notes are on the crystal's structure and ground state.", "Spin–orbit coupling takes the ground state's density of states at the Fermi level from 0.54 to 0.68 per eV per atom."]}, "run_times": {"this_calculation": ["r²SCAN single point, 19 runs (spin-polarised): from 81 s (13 atoms, 648 k-points) to 86 min (39 atoms, 6×6×6 k-mesh) on 16 vCPUs, summing to 7.4 h.", "r²SCAN single point, 16 runs (spin-polarised): from 6.1 min (13 atoms, 648 k-points) to 44 min (26 atoms, 324 k-points) on 32 vCPUs (Intel Xeon), summing to 6.5 h.", "r²SCAN single point, with its SCF unconverged, 16 runs (spin-polarised): from 8.7 min (13 atoms, 648 k-points) to 2.3 h (39 atoms, 6×6×6 k-mesh) on 16 vCPUs, summing to 15 h.", "r²SCAN single point, with its SCF unconverged, 10 runs (78 atoms, 108 k-points, spin-polarised): 82 min to 2.1 h each on 32 vCPUs (Intel Xeon), summing to 18 h.", "Together these used 1144 vCPU-hours."]}}